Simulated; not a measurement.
{"formula": "RhAsS4", "space_group": "C2/m", "property": "orbital make-up of the electronic states", "method": {"name": "r²SCAN+rVV10, with Löwdin's projections of the states", "program": "our DFT code", "known_error": "In our tests on 61 crystals, our DFT code and VASP agreed within 0.05 eV on a centre and 1 point on a share nine times in ten, but another choice of orbitals often changes a share by 10 to 60% of itself, and typically moves a centre by 0.1 eV, or by 0.3 for an early metal's d and 0.7 for a metal's p."}, "notes": ["Our DFT code projects the states on free atoms' orbitals, made orthogonal by Löwdin's method, and our own script averages over energy, so counts and shares are approximate.", "A shell's centre is the mean energy of the middle 80% of its filled states, over all its element's atoms, and its marks are the means around their 10% and 90% points. Its count includes its share of the bonds, so a formally empty shell has one too.", "Energies are from the valence-band top, and states are counted down to −12 eV, or −17 for As 4s, As 4p and S 3p. A shell may have gaps between its marks, so its centre is a mean and needn't be a level. Weight in a distant band can pull a mark far out, and the centre too.", "The shares of the highest filled and the lowest empty state are means over any states that are degenerate with them. Those within 0.3 eV can differ, since a flatter band nearby can outweigh that state.", "The rest of the states lies in shells that aren't named, such as most elements' outer s, or in no orbital, as between the atoms. Most metals' empty p shells aren't projected on, so their neighbours' counts and shares take in part of that weight."], "caution": "The crystal's structure or ground state is in some doubt; see the notes after the results.", "structure": {"cell": {"a": 11.472, "b": 3.446, "c": 5.951, "beta": 101.15}, "sites": [["Rh", "2a", 0, 0, 0], ["As", "2d", 0, 0.5, 0.5], ["S", "4i", 0.1193, 0, 0.3686], ["S", "4i", 0.3878, 0, 0.1262]], "relaxed_in": "r²SCAN+rVV10", "starting_structure": "a calculated one from the Alexandria database"}, "values": {"filled_shells": {"Rh 4d": {"electrons_per_atom": 7.8, "centre_eV": -2.72, "lower_mark_eV": -5.2, "upper_mark_eV": -0.6}, "As 4s": {"electrons_per_atom": 1.6, "centre_eV": -11.86, "lower_mark_eV": -16.0, "upper_mark_eV": -5.8}, "As 4p": {"electrons_per_atom": 2.7, "centre_eV": null, "lower_mark_eV": null, "upper_mark_eV": -2.0}, "S 3p": {"electrons_per_atom": 4.4, "centre_eV": -2.99, "lower_mark_eV": -6.2, "upper_mark_eV": -0.6}}, "shares_within_0.3_eV_of_the_valence_band_top_percent": {"S 3p": 68, "Rh 4d": 29, "As 4p": 1, "the rest": 2}, "shares_within_0.3_eV_of_the_conduction_band_bottom_percent": {"S 3p": 63, "As 4s": 18, "Rh 4d": 15, "As 4p": 1, "the rest": 4}, "shares_of_the_highest_filled_state_percent": {"S 3p": 93, "Rh 4d": 5, "the rest": 1}, "shares_of_the_lowest_empty_state_percent": {"S 3p": 68, "As 4s": 26, "the rest": 6}}, "ground_state": {"method": "r²SCAN+rVV10", "program": "our DFT code", "energy_above_hull_meV_per_atom": 28, "magnetic_order": "none"}, "notes_on_the_results": {"notes": ["Part of As 4p lies far down, among the s bands, which pull its lower mark down to −13.4 eV, and can pull its centre too, which comes out at −6.53 eV, so neither is given as a value.", "The remaining notes are on the crystal's structure and ground state.", "At its size, the gap in r²SCAN+rVV10 is typically 20 to 40% too narrow, by our tests, and can be under half the real one."]}, "run_times": {"this_property": ["Our DFT code, r²SCAN+rVV10 single point with density of states (6 atoms, 405 k-points, 2,890-point k-mesh for the density of states): 17 s on 16 vCPUs (AMD EPYC)."]}}